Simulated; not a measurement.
{"formula": "CaTi2N3", "space_group": "Immm", "property": "electric field gradients and quadrupole couplings", "method": {"name": "r²SCAN", "program": "dft", "known_error": "In our tests on 74 crystals, 83 quadrupole couplings of various elements lay typically 10% from the measured ones, and within 25% four times in five, though small ones can be far off."}, "notes": ["The gradients are for atoms at rest. Vzz is the tensor's principal value of largest size. A coupling is the size of eQVzz/h, for the isotope's tabulated quadrupole moment Q (Stone, IAEA, INDC(NDS)-0833, 2021). A site's number counts its element's sites in the structure's order."], "caution": "Some of these results are doubtful; see the notes after them.", "values": {"sites": {"Ca": {"Vzz_1e21_V_per_m2": 1.28, "asymmetry": 0.6, "isotope": "43Ca", "quadrupole_coupling_size_MHz": 1.27, "highest_NQR_line_MHz": 0.261}, "Ti": {"Vzz_1e21_V_per_m2": 2.47, "asymmetry": 0.3, "isotope": "49Ti", "quadrupole_coupling_size_MHz": 14.7, "highest_NQR_line_MHz": 3.13}, "N1": {"Vzz_1e21_V_per_m2": -2.39, "asymmetry": 0.49, "Vzz_axis": "along c (towards a neighbouring Ti)", "isotope": "14N", "quadrupole_coupling_size_MHz": 1.18, "highest_NQR_line_MHz": 1.03}, "N2": {"Vzz_1e21_V_per_m2": 0.73, "asymmetry": 0.95, "Vzz_axis": "along c", "isotope": "14N", "quadrupole_coupling_size_MHz": 0.36, "highest_NQR_line_MHz": 0.356}}}, "structure": {"cell": {"a": 3.328, "b": 4.156, "c": 10.284}, "sites": [["Ca", "2a", 0, 0, 0], ["Ti", "4i", 0, 0, 0.3121], ["N", "2c", 0.5, 0.5, 0], ["N", "4j", 0.5, 0, 0.2024]], "relaxed_in": "r²SCAN", "starting_structure": "a calculated one from the Alexandria database"}, "ground_state": {"method": "r²SCAN", "program": "dft", "energy_above_hull_meV_per_atom": 28, "magnetic_order": "none"}, "notes_on_the_results": {"notes": ["By Löwdin's projections, N1's p orbital along the axis of Vzz holds 1.40 electrons, and the two across it 1.42 each on average; N2's p orbital along the axis of Vzz holds 1.42 electrons, and the two across it 1.43 each on average. These counts move charge from anions to cations, so they compare only between sites with like neighbours, and to about 0.03 electron. In our tests an imbalance of under 0.2 electron followed the gradient poorly.", "At Ca and Ti, a coarser mesh of k-points may change the gradient by up to a quarter, or by 0.04 × 10²¹ V/m² where it is small.", "Where the asymmetry is near 1, Vzz's sign and axis say little."]}, "run_times": {"this_property": ["r²SCAN single point with electric field gradients (6 atoms, 6,000 k-points): 13 s on 16 vCPUs (AMD EPYC).", "r²SCAN single point with electric field gradients (6 atoms, 2,560 k-points): 21 s on 4 vCPUs (AMD EPYC).", "r²SCAN single point (6 atoms, 1,296 k-points): 17 s on 4 vCPUs (AMD EPYC).", "Together these used 6.0 vCPU-minutes."]}}